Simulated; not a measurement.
{"formula": "Nb2Te3S", "space_group": "P3m1", "property": "plasma frequency and Fermi velocity", "method": {"name": "r²SCAN+rVV10", "program": "The DFT code and BoltzTraP2 26.3.1", "known_error": "In our tests on 28 metals, its plasma frequencies missed the measured ones by 13% in the median and were mostly too high, most of all in the magnets Fe and FeSn, at 1.7 and 2.6 times the measured."}, "notes": ["BoltzTraP2 interpolated the bands from 416 irreducible k-points. The sums over the Fermi surface are at 300 K, without spin–orbit coupling. The plasma frequency is Drude's, unscreened. All electrons are taken to have one mean free path λ, which isn't calculated. Correlations that make electrons heavier are left out.", "These are the figures of the magnetic order that is given, and can change much with that order.", "The remaining notes are on the crystal's structure and ground state.", "r²SCAN+rVV10 can give a metal moments that are too large, or that the real one lacks, and can choose the wrong order."], "caution": "The crystal's structure or ground state is in some doubt; see the notes after the results.", "values": {"plasma_frequency_eV": 1.42, "rms_fermi_velocity_1e5_m_per_s": 2.03, "resistivity_times_mean_free_path_1e-16_ohm_m2": 57.7, "lowest_plasma_frequency_eV": 0.4, "highest_plasma_frequency_eV": 1.71, "resistivity_times_mean_free_path_along_best_axis_1e-16_ohm_m2": 40.2, "resistivity_times_mean_free_path_along_worst_axis_1e-16_ohm_m2": 461, "spin_polarisation_of_current_percent": 17}, "structure": {"cell": {"a": 3.606, "c": 13.649}, "sites": [["Nb", "1a", 0, 0, 0], ["Nb", "1a", 0, 0, 0.462], ["Te", "1b", "1/3", "2/3", 0.136], ["Te", "1b", "1/3", "2/3", 0.8635], ["Te", "1c", "2/3", "1/3", 0.6026], ["S", "1c", "2/3", "1/3", 0.3607]], "relaxed_in": "r²SCAN+rVV10", "starting_structure": "a calculated one from the Open Quantum Materials Database"}, "ground_state": {"method": "r²SCAN+rVV10", "program": "dft", "energy_above_hull_meV_per_atom": 61, "magnetic_order": "ferromagnetic", "kind_of_order_is_decided_in_this_method": false}, "notes_on_the_results": {"notes": ["The plasma frequency is 1.71 eV in the ab plane and 0.40 along c, with a root mean square of 1.42.", "The resistivity times λ is 40.2 × 10⁻¹⁶ Ω m² in the ab plane and 461 along c, with a harmonic mean of 57.7.", "The mean plasma frequency is 1.09 eV for the majority spin and 0.91 eV for the minority spin, which add in squares. In these sums the two spins have 0.13 and 0.35 states per eV and atom, with root-mean-square velocities of 3.00 and 1.52 × 10⁵ m/s. With one relaxation time, the current's spin polarisation is 17%, in favour of the majority spin.", "The remaining notes are on the crystal's structure and ground state.", "The magnetic order is undecided, since the lowest states are too close to rank with confidence."]}, "run_times": {"this_property": ["r²SCAN+rVV10 single point with band energies, 5 runs (6 atoms, 768 k-points, spin-polarised): from 16 s (bands at 77 k-points) to 35 s (bands at 320 k-points) on 16 vCPUs (AMD EPYC), summing to 2.2 min.", "BoltzTraP2, band interpolation and Boltzmann transport, 3 runs (6 atoms, 7 bands): from 3 s (77 irreducible k-points) to 3 s (416 irreducible k-points) on 4 vCPUs (AMD EPYC), summing to 9 s.", "Together these used 36 vCPU-minutes."]}}